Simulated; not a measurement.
{"formula": "BaAgSF", "space_group": "P4/nmm", "property": "point defect", "of": {"defect": "Ba vacancy"}, "method": {"name": "r²SCAN supercell at one k-point, searched from several starting structures in PBEsol, corrected for its size, and set against HSE06's band edges", "program": "VASP 6.6.1, with our DFT code for the band edges and the permittivity, and pydefect 0.10.1 for the correction"}, "notes": ["Charges from +2 to −2 were calculated, in a supercell of 48 atoms whose images lie 9.5 Å apart. There, at one mean-value k-point, away from Γ, VASP relaxed 20 defect structures with PBEsol, and then, with r²SCAN, the best at each charge that the defect held. A relaxation stops, often at its first step in the second functional, once it is predicted to gain under 4 meV more in the first or 8 meV in the second, and that gain is counted. One that runs out of steps may have up to 50 meV left. The size correction (after Kumagai and Oba) uses a static permittivity of 12.3 to 17.7 by axis.", "The remaining notes are on the crystal's structure and ground state.", "r²SCAN puts Cu's and Ag's filled d levels too high, so such a compound's gap is typically 0.6 to 1.1 eV too narrow, and can close."], "caution": "Some of these results are doubtful; see the notes after them.", "values": {"stable_charges": null, "transition_levels": null, "formation_energy_with_fermi_level_at_valence_band_top_eV": null, "formation_energy_with_fermi_level_in_mid_gap_eV": null}, "structure": {"origin_choice": 2, "cell": {"a": 4.245, "c": 9.37}, "sites": [["Ag", "2a", 0.75, 0.25, 0], ["Ba", "2c", 0.25, 0.25, 0.3339], ["S", "2c", 0.25, 0.25, 0.8239], ["F", "2b", 0.75, 0.25, 0.5]], "relaxed_in": "r²SCAN", "starting_structure": "a calculated one from the Materials Project"}, "ground_state": {"method": "r²SCAN", "program": "our DFT code", "energy_above_hull_meV_per_atom": 0, "magnetic_order": "none"}, "notes_on_the_results": {"notes": ["The band edges are HSE06's, by our DFT code, 2.5 eV apart. Aligned by the mean electrostatic potential, HSE06's valence-band top lies 0.47 eV below r²SCAN's, and its conduction-band bottom 0.18 eV above r²SCAN's, whose gap is 1.87 eV with the supercell's settings. Unless it is said below, a deep level stays put while those edges move, so its depth changes by that edge's shift.", "The defect's levels aren't settled, since at a charge of 0 the whole cell rearranged. Started from the same rearrangement, the perfect supercell gains nothing that matters in PBEsol, so the rearrangement is the defect's own, and reaches too far for this cell.", "The study goes on without counting those runs of the defect, so none of the numbers below is settled. As the Fermi level rises through the gap, the defect's charge goes from 0 to −1, then −2. (0/−1) isn't settled: at a charge of 0, a state that holds its hole may be missing. (−1/−2) isn't settled: at a charge of −1, no state was found that holds its hole, but with a calculated band mass of 1.3 free-electron masses that would be bound too tightly for a hydrogen-like model. It isn't known whether the defect can turn positive.", "At a charge of −2, its 4 nearest F (at first 2.63 Å away) move about 0.25 Å outwards.", "Formation energy, not settled: 0.76 eV with the Fermi level in mid-gap (2.96 eV or less at the valence-band top and −1.76 eV at the conduction-band bottom), under the conditions of growth that favour the defect most, with a chemical potential, counted from the element at 0 K, of −5.23 eV for Ba, in equilibrium with solid BaF₂ from the Materials Project, solid AgS₂ (structure by analogy) and solid Ag₂S from the Materials Project. Under the conditions that favour it least, it costs 1.16 eV more. Where the energy is below zero, the defect would form until it had moved the Fermi level.", "At a charge of 0 at least one starting structure didn't settle, or rearranged the whole cell, and is left out. At a charge of 0 or above, the vacancy's holes can bond the anions around it in many ways. So further starting structures brought those anions together, or moved one towards the empty site. The most promising new structures, if any, were also relaxed in r²SCAN, and count where it finds them clearly lower. A still lower one isn't ruled out.", "These further numbers aren't settled. Another state at a charge of 0 isn't counted, since the whole cell rearranged. If it is counted, then by r²SCAN's own states, at 0 and −2, (0/−2) lies 0.12 eV above the valence-band top. With a calculated band mass of 1.3 free-electron masses, a hydrogen-like model would bind the hole at a charge of −1 by roughly 0.29 eV, though it doesn't hold for so tight an orbit."], "on_the_method": {"known_error": "This sort of defect wasn't checked systematically, but donors' levels deeper than 0.1 eV were 0.4 eV from measured ones on average, and anion vacancies' 0.6 eV; formation energies were 0.5 eV off for Schottky and Frenkel pairs, nearly all in halides, and a like calculation of neutral oxygen vacancies was 0.8 eV off."}}, "run_times": {"this_property": ["Our DFT code, r²SCAN single point (8 atoms, 64 k-points): 4 s on 4 vCPUs (Intel Xeon 6975P-C).", "Our DFT code, HSE06 single point (8 atoms, 64 k-points): 10 s on 16 vCPUs (AMD EPYC).", "Our DFT code, r²SCAN single point with band energies (8 atoms, 147 k-points, bands at 4 k-points): 12 s on 4 vCPUs (Intel Xeon Platinum 8259CL).", "Our DFT code, r²SCAN DFPT Γ-point phonons, permittivity and Born charges with their ground state (8 atoms, 100 k-points, further k-points of its own for the field's response): 27 s on 16 vCPUs (AMD EPYC).", "pydefect, finite-size charge corrections, 15 runs: 2 to 4 s each on 4 vCPUs (Intel Xeon), summing to 39 s.", "Its runs, timed or not, include those on the perfect crystal, and any on an element, but not those behind its hull of competing phases."]}}